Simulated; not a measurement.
{"material": "amorphous Al₀.₆Mg₀.₄O₀.₉₅N₀.₂₄ on 4H-SiC", "family": "amorphous insulators on GaN and silicon carbide", "design": {"channel": "4H-SiC", "host": "Al", "guest": "Mg", "share": 0.4, "nitrogen": 0.2}, "what": "one cell of amorphous Al₀.₆Mg₀.₄O₀.₉₅N₀.₂₄", "formula": "Al36Mg24N14O57", "method": "Quenched from the melt with the learned potential PET-MAD, which also gave the vibrations, and relaxed with its cell in r²SCAN (our DFT code). The gap with vibrations is from one snapshot, so its difference from the gap at rest is noisy. A gap is at Γ. It passes over one filled level for every 20 anions, and up to as many empty ones that are spread over fewer than ten atoms. The optical permittivity is from r²SCAN in VASP.", "check_against_measurements": {"summary": "Barriers for holes were compared with 18 photoemission values from three groups, mostly of simple oxides on GaN. A change of insulator within one group's values was 0.63 eV off, against 1.03 eV for predicting no change, but among the metal oxides alone it was hardly better than predicting no change. Barriers for electrons failed the same check (1.6 eV off, no better than no change), and oxynitrides, the interface's own dipole and the other properties are unchecked.", "properties": {"barrier for holes": {"bar": "missed, with an error in a change of 0.63 eV, where 0.5 was allowed and predicting no change gives 1.03", "least_change_taken_as_resolved": "0.65 eV"}}, "failed": {"barrier for electrons": "an error in a change of 1.63 eV, against a bar of 0.50 and 1.60 for predicting no change"}}, "known_limit": "Against 12 measured cases on GaN and SiC, ten of this method's conduction edges were within about 0.8 eV, as often high as low. MgO's was about 3 eV too low, and that of an oxide of Al and Ti 1.5 eV too high. So a change in the barrier for electrons between insulators was no better than predicting none.", "caveats": ["By our own rule, a cell is partly crystallised if its cations' strongest Bragg peak is over half a perfect crystal's. Glassy ones have 0.15 to 0.4 of it, and some lie between.", "The hybrid's gaps of these glasses can miss those of real films by about 2 eV either way. Silica's is 9.9 eV against a measured 8.9 (Afanas'ev and Stesmans, 2000), and MgO's barriers on GaN are 2.3 eV for holes and 0.1 for electrons, against a measured 1.2 and 2.8 (Supardan and colleagues, 2019)."], "quench_ps": 13.8, "partly_crystallised": false, "density_g_cm3": 2.848, "optical_permittivity_zz": 2.983, "gap_ev": {"r2scan": 3.255, "hse06": 4.12, "dielectric_dependent_pbe0": 5.579, "dielectric_dependent_pbe0_with_vibrations": 5.33}, "cations": {"Al": {"anions_around": 4.194, "median_bond_angstrom": 1.813}, "Mg": {"anions_around": 4.375, "median_bond_angstrom": 2.037}}, "largest_force_left_ev_angstrom": 0.037, "structure_from_learned_potential": {"lattice_angstrom": [[11.599, 0.0, 0.0], [0.0, 11.599, 0.0], [0.0, 0.0, 11.599]], "sites_fractional": [["O", 0.9988, 0.9423, 0.0889], ["O", 0.8292, 0.313, 0.2241], ["O", 0.8202, 0.9001, 0.97], ["Al", 0.1848, 0.4963, 0.0126], ["Al", 0.0572, 0.8514, 0.201], ["Mg", 0.833, 0.883, 0.1478], ["O", 0.292, 0.2741, 0.7383], ["N", 0.0708, 0.9284, 0.3342], ["Al", 0.3571, 0.8579, 0.4477], ["O", 0.1769, 0.3286, 0.5328], ["Al", 0.2741, 0.7405, 0.0324], ["Mg", 0.1945, 0.8114, 0.7902], ["O", 0.9747, 0.6863, 0.4979], ["Al", 0.3132, 0.6394, 0.5074], ["Mg", 0.9864, 0.7193, 0.6682], ["O", 0.2355, 0.9648, 0.7312], ["Mg", 0.6953, 0.2031, 0.6469], ["Mg", 0.396, 0.9294, 0.1685], ["O", 0.8164, 0.785, 0.6822], ["Al", 0.063, 0.5412, 0.7941], ["Al", 0.9391, 0.2771, 0.9794], ["Al", 0.3856, 0.3274, 0.2619], ["O", 0.0218, 0.4726, 0.3429], ["Mg", 0.003, 0.3039, 0.2665], ["O", 0.0296, 0.2561, 0.8592], ["O", 0.0452, 0.5198, 0.948], ["Al", 0.6791, 0.0036, 0.4948], ["O", 0.247, 0.5966, 0.3718], ["O", 0.0657, 0.1281, 0.6641], ["O", 0.1372, 0.7593, 0.1023], ["O", 0.44, 0.0683, 0.7706], ["O", 0.6999, 0.5099, 0.1628], ["O", 0.8405, 0.962, 0.5024], ["O", 0.2001, 0.0818, 0.1705], ["N", 0.9123, 0.5598, 0.7508], ["Mg", 0.455, 0.7636, 0.8511], ["O", 0.3098, 0.8294, 0.9142], ["Al", 0.636, 0.0201, 0.2397], ["Mg", 0.087, 0.8241, 0.4786], ["Al", 0.7623, 0.6409, 0.7253], ["Mg", 0.0764, 0.0971, 0.0585], ["O", 0.9362, 0.7054, 0.9738], ["Al", 0.7959, 0.0373, 0.9018], ["Al", 0.5764, 0.9882, 0.7617], ["N", 0.334, 0.5242, 0.6163], ["O", 0.6315, 0.1302, 0.1411], ["O", 0.4334, 0.4694, 0.2563], ["N", 0.444, 0.7219, 0.445], ["O", 0.9427, 0.7477, 0.2058], ["Al", 0.1927, 0.2809, 0.8552], ["N", 0.7257, 0.6019, 0.8802], ["Mg", 0.8154, 0.7766, 0.4886], ["Mg", 0.9217, 0.0316, 0.3716], ["N", 0.3952, 0.2626, 0.1253], ["Al", 0.3779, 0.9626, 0.6756], ["Al", 0.574, 0.5775, 0.9223], ["O", 0.6592, 0.8446, 0.4777], ["O", 0.0222, 0.2544, 0.1031], ["Al", 0.9254, 0.5627, 0.4206], ["O", 0.563, 0.8963, 0.1914], ["O", 0.3811, 0.7601, 0.1381], ["Al", 0.9497, 0.178, 0.7475], ["O", 0.8486, 0.4012, 0.9797], ["N", 0.8972, 0.0316, 0.7789], ["Al", 0.5616, 0.2909, 0.4807], ["N", 0.7785, 0.634, 0.3706], ["O", 0.6883, 0.1892, 0.4738], ["O", 0.6345, 0.4072, 0.4079], ["Al", 0.0685, 0.9858, 0.7264], ["Al", 0.8258, 0.948, 0.6609], ["O", 0.03, 0.8775, 0.6298], ["O", 0.2683, 0.6089, 0.9584], ["Al", 0.9703, 0.8576, 0.9592], ["Mg", 0.5415, 0.1321, 0.0008], ["O", 0.0721, 0.9002, 0.8618], ["Mg", 0.3116, 0.0112, 0.8881], ["O", 0.7243, 0.7513, 0.1347], ["Mg", 0.7924, 0.163, 0.1518], ["Mg", 0.8472, 0.4259, 0.6587], ["O", 0.6441, 0.0347, 0.8923], ["Al", 0.4292, 0.0715, 0.4032], ["Al", 0.2499, 0.3923, 0.6466], ["Al", 0.8765, 0.5507, 0.9152], ["N", 0.4917, 0.856, 0.7182], ["O", 0.2323, 0.3547, 0.3033], ["O", 0.4723, 0.5891, 0.8114], ["O", 0.4959, 0.2696, 0.9084], ["Mg", 0.7959, 0.2977, 0.4002], ["O", 0.2439, 0.783, 0.5241], ["O", 0.5102, 0.4841, 0.0296], ["O", 0.7932, 0.0112, 0.249], ["Al", 0.3043, 0.1473, 0.0804], ["Al", 0.7951, 0.64, 0.2133], ["O", 0.3977, 0.0337, 0.0355], ["Al", 0.7062, 0.5251, 0.4712], ["Mg", 0.5998, 0.7436, 0.3621], ["O", 0.8457, 0.2685, 0.6931], ["N", 0.4195, 0.2375, 0.4001], ["Mg", 0.4542, 0.238, 0.7512], ["Mg", 0.7381, 0.7527, 0.9647], ["O", 0.1568, 0.4303, 0.7651], ["Mg", 0.387, 0.6419, 0.2858], ["N", 0.6809, 0.0237, 0.6525], ["O", 0.1872, 0.1373, 0.4136], ["N", 0.5554, 0.3165, 0.6357], ["O", 0.5483, 0.6532, 0.2289], ["O", 0.5758, 0.0327, 0.3778], ["O", 0.8487, 0.1526, 0.9903], ["O", 0.2652, 0.3796, 0.9605], ["O", 0.1379, 0.6634, 0.7504], ["Al", 0.8163, 0.4261, 0.1278], ["Al", 0.42, 0.3545, 0.0025], ["Al", 0.5528, 0.5096, 0.1779], ["O", 0.5606, 0.7282, 0.9779], ["Al", 0.5552, 0.762, 0.1251], ["N", 0.6635, 0.5929, 0.6101], ["O", 0.215, 0.1487, 0.9482], ["Mg", 0.5146, 0.4904, 0.6592], ["O", 0.9473, 0.2018, 0.394], ["O", 0.9025, 0.5502, 0.1401], ["N", 0.3392, 0.9617, 0.3252], ["O", 0.8461, 0.4494, 0.4947], ["O", 0.1415, 0.5366, 0.1522], ["Al", 0.1953, 0.0252, 0.3132], ["Al", 0.0194, 0.6437, 0.1032], ["O", 0.3997, 0.9882, 0.5312], ["Mg", 0.5603, 0.7566, 0.5902], ["Al", 0.2622, 0.2656, 0.4276], ["Mg", 0.066, 0.1973, 0.5152], ["Al", 0.1653, 0.4947, 0.3006], ["Mg", 0.3016, 0.5711, 0.7864]]}, "structure_after_r2scan": {"lattice_angstrom": [[11.59, -0.041, -0.085], [-0.041, 11.353, 0.195], [-0.085, 0.195, 11.801]], "sites_fractional": [["O", 0.0012, 0.9442, 0.0851], ["O", 0.826, 0.3089, 0.2246], ["O", 0.825, 0.8978, 0.9674], ["Al", 0.1799, 0.4934, 0.0115], ["Al", 0.0607, 0.8558, 0.2017], ["Mg", 0.8369, 0.8849, 0.1444], ["O", 0.295, 0.2721, 0.7405], ["N", 0.0703, 0.9298, 0.3331], ["Al", 0.3569, 0.8583, 0.4487], ["O", 0.1813, 0.3292, 0.5297], ["Al", 0.2748, 0.7417, 0.0363], ["Mg", 0.1949, 0.8072, 0.798], ["O", 0.9744, 0.6872, 0.5016], ["Al", 0.3131, 0.6377, 0.507], ["Mg", 0.986, 0.7199, 0.6679], ["O", 0.236, 0.9631, 0.7296], ["Mg", 0.6965, 0.2029, 0.6471], ["Mg", 0.3969, 0.9286, 0.1738], ["O", 0.8172, 0.7874, 0.6793], ["Al", 0.0594, 0.5327, 0.7895], ["Al", 0.9371, 0.2812, 0.977], ["Al", 0.3791, 0.3264, 0.2596], ["O", 0.0207, 0.4769, 0.345], ["Mg", 0.001, 0.3041, 0.2646], ["O", 0.0296, 0.253, 0.8637], ["O", 0.0439, 0.5005, 0.9387], ["Al", 0.6806, 0.0113, 0.4947], ["O", 0.2472, 0.5951, 0.3718], ["O", 0.0677, 0.1363, 0.6684], ["O", 0.1421, 0.7621, 0.1104], ["O", 0.4427, 0.0644, 0.7692], ["O", 0.6985, 0.5087, 0.1676], ["O", 0.8402, 0.9686, 0.5019], ["O", 0.2008, 0.0786, 0.1683], ["N", 0.9091, 0.5615, 0.7519], ["Mg", 0.4524, 0.7596, 0.8531], ["O", 0.3125, 0.8319, 0.9171], ["Al", 0.6387, 0.0203, 0.2402], ["Mg", 0.0863, 0.8273, 0.4811], ["Al", 0.7621, 0.6442, 0.7282], ["Mg", 0.0785, 0.1005, 0.0546], ["O", 0.9476, 0.6992, 0.9781], ["Al", 0.7976, 0.0366, 0.8954], ["Al", 0.578, 0.9824, 0.7578], ["N", 0.3364, 0.524, 0.62], ["O", 0.6335, 0.1264, 0.1336], ["O", 0.4275, 0.4706, 0.2545], ["N", 0.4444, 0.7215, 0.4445], ["O", 0.9453, 0.7503, 0.2067], ["Al", 0.1925, 0.282, 0.8515], ["N", 0.7265, 0.606, 0.8808], ["Mg", 0.8134, 0.7786, 0.4895], ["Mg", 0.9235, 0.0318, 0.3699], ["N", 0.3897, 0.2643, 0.1262], ["Al", 0.3772, 0.9609, 0.6743], ["Al", 0.5766, 0.5749, 0.9258], ["O", 0.6585, 0.8486, 0.4773], ["O", 0.0142, 0.2515, 0.1041], ["Al", 0.9252, 0.5658, 0.4218], ["O", 0.5646, 0.8899, 0.2046], ["O", 0.3844, 0.7592, 0.139], ["Al", 0.9511, 0.1824, 0.7491], ["O", 0.8437, 0.4042, 0.9838], ["N", 0.8985, 0.0314, 0.7759], ["Al", 0.56, 0.2946, 0.481], ["N", 0.78, 0.6397, 0.3709], ["O", 0.6874, 0.191, 0.4769], ["O", 0.6302, 0.4134, 0.4057], ["Al", 0.0693, 0.9872, 0.7266], ["Al", 0.8286, 0.9503, 0.6586], ["O", 0.0294, 0.8829, 0.6279], ["O", 0.2627, 0.6122, 0.9606], ["Al", 0.9741, 0.8563, 0.96], ["Mg", 0.5464, 0.1247, 0.9936], ["O", 0.0737, 0.8983, 0.8614], ["Mg", 0.3148, 0.0123, 0.8862], ["O", 0.7247, 0.7533, 0.1316], ["Mg", 0.7954, 0.162, 0.1437], ["Mg", 0.8298, 0.4341, 0.6579], ["O", 0.645, 0.0268, 0.8879], ["Al", 0.4317, 0.0733, 0.4024], ["Al", 0.2507, 0.3895, 0.6446], ["Al", 0.8796, 0.5528, 0.9143], ["N", 0.4906, 0.8497, 0.7156], ["O", 0.2269, 0.3518, 0.3016], ["O", 0.4717, 0.5825, 0.8171], ["O", 0.4941, 0.2689, 0.9103], ["Mg", 0.7965, 0.299, 0.3991], ["O", 0.2434, 0.782, 0.5218], ["O", 0.513, 0.4817, 0.0347], ["O", 0.796, 0.01, 0.2471], ["Al", 0.306, 0.1442, 0.0783], ["Al", 0.7919, 0.6392, 0.2164], ["O", 0.4006, 0.0313, 0.0364], ["Al", 0.7049, 0.5294, 0.4691], ["Mg", 0.5934, 0.762, 0.3557], ["O", 0.8438, 0.2733, 0.6965], ["N", 0.4189, 0.2398, 0.4001], ["Mg", 0.4572, 0.2381, 0.7534], ["Mg", 0.7321, 0.756, 0.9649], ["O", 0.1515, 0.422, 0.7554], ["Mg", 0.3897, 0.6404, 0.2903], ["N", 0.6815, 0.0219, 0.651], ["O", 0.186, 0.1343, 0.4161], ["N", 0.5568, 0.3162, 0.6343], ["O", 0.5515, 0.652, 0.2337], ["O", 0.5783, 0.0385, 0.3736], ["O", 0.8441, 0.1537, 0.9828], ["O", 0.2666, 0.3837, 0.952], ["O", 0.1381, 0.6593, 0.7505], ["Al", 0.8136, 0.4265, 0.1285], ["Al", 0.4203, 0.3546, 0.0024], ["Al", 0.5515, 0.5074, 0.1826], ["O", 0.5583, 0.727, 0.9811], ["Al", 0.5558, 0.7605, 0.1258], ["N", 0.6692, 0.5892, 0.6113], ["O", 0.2171, 0.1476, 0.9474], ["Mg", 0.5152, 0.4908, 0.6608], ["O", 0.948, 0.2033, 0.395], ["O", 0.9013, 0.5498, 0.1476], ["N", 0.3412, 0.964, 0.3261], ["O", 0.8439, 0.4492, 0.4942], ["O", 0.1367, 0.532, 0.1497], ["Al", 0.196, 0.0273, 0.3132], ["Al", 0.0189, 0.646, 0.1141], ["O", 0.4013, 0.9887, 0.5311], ["Mg", 0.5603, 0.756, 0.5866], ["Al", 0.2628, 0.2646, 0.4282], ["Mg", 0.0661, 0.1979, 0.5156], ["Al", 0.1633, 0.4953, 0.3002], ["Mg", 0.3, 0.5622, 0.7894]]}, "run_times": ["r²SCAN and HSE06 on the channel's crystal in our DFT code (8 atoms): 8 s on 16 vCPUs (Intel Xeon).", "melt, quench and vibrations of the glass with PET-MAD, 6 runs (131 atoms): 2,327 to 3,266 s each on 4 vCPUs (AMD EPYC).", "r²SCAN relaxation of the glass in our DFT code, 6 runs (131 atoms): 96 to 586 s each on 16 vCPUs (AMD EPYC, Intel Xeon).", "levels of the glass in our DFT code, once with HSE06 and twice with dielectric-dependent PBE0, 6 runs (131 atoms): 287 to 531 s each on 16 vCPUs (AMD EPYC, Intel Xeon).", "melt and quench of the insulator on the channel with PET-MAD, 10 runs (299 atoms): 925 to 2,479 s each on 16 vCPUs (AMD EPYC, Intel Xeon).", "r²SCAN relaxation of the stack in our DFT code, 10 runs (395 atoms): 155 to 489 s each on 16 vCPUs (AMD EPYC, Intel Xeon)."]}